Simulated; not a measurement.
{"formula": "Mg4In3Bi4", "space_group": "Immm", "property": "optical response and colour of a metal", "method": {"name": "r²SCAN+rVV10", "program": "dft", "known_error": "In our tests on 21 metals, its reflectance near 633 nm missed the measured one by 4 percentage points in the median, but by 19 to 28 in copper, TiN and AuAl₂, and in an earlier test by 38 in VN."}, "notes": ["The spectrum is that of independent particles, without local fields or spin–orbit coupling. The free electrons' damping isn't calculated, but taken as 0.1 eV. The transitions between bands are smeared by 0.1 eV, and their lifetimes, which would smooth peaks and dips, are left out.", "A reflectance is a flat surface's at normal incidence, and the colour is that of its mirror reflection in daylight. They and ε are means over polarisations. The film is free-standing and has that mean ε, and the sunlight is AM1.5G. The sphere is far smaller than the wavelength, and a value for a range is a mean over photon energy.", "The lowest plasmon is taken as the first energy at which ε₁ rises through zero with an ε₂ under 2, or under 5 if that zero is sharp. The strongest peak of energy loss can lie far higher. Over 8 eV ε₁ often grazes zero, so the plasmon can be many eV wide, and another zero could have counted. Its energy hasn't been tested against measurement."], "structure": {"cell": {"a": 4.641, "b": 7.64, "c": 17.32}, "sites": [["Mg", "8l", 0, 0.2558, 0.3263], ["In", "2a", 0, 0, 0], ["In", "4j", 0.5, 0, 0.403], ["Bi", "4h", 0, 0.2231, 0.5], ["Bi", "4i", 0, 0, 0.1969]], "relaxed_in": "r²SCAN+rVV10", "starting_structure": "a calculated one from the Alexandria database"}, "values": {"unscreened_plasma_energy_of_free_electrons_eV": 3.44, "least_unscreened_plasma_energy_over_polarisations_eV": 2.82, "polarisation_of_plasmon_and_onset": "along a", "lowest_plasmon_eV": 12.18, "interband_onset_eV": null, "reflectance_percent": {"450 nm": 62, "550 nm": 60, "633 nm": 61, "650 nm": 60}, "permittivity_at_633_nm": {"ε1": 0.43, "ε2": 30}, "interband_ε2": {"0.5 eV": 39, "0.75 eV": 38, "1 eV": 34, "1.25 eV": 42, "1.5 eV": 34, "2 eV": 30, "3 eV": 20, "5 eV": 4.3}, "colour_CIELAB": {"L*": 82, "a*": 1, "b*": -2, "C*": 2}, "sunlight_absorbed_by_an_opaque_piece_percent": 39, "daylight_through_a_10_nm_film_percent": 15, "width_of_hyperbolic_range_eV": 0.0, "absorption_of_a_small_sphere_in_water_um2_per_um3": {"400 to 700 nm": 10, "700 to 1350 nm": 3.4}, "mean_interband_ε2_from_800_to_2500_nm": 37}, "ground_state": {"method": "r²SCAN+rVV10", "program": "dft", "energy_above_hull_meV_per_atom": 76, "magnetic_order": "none"}, "notes_on_the_results": {"notes": ["The free electrons' plasma energy is 3.44 eV (3.8 along a, 3.6 along b and 2.8 along c). The plasmon is given for light polarised along a, where the crystal conducts best. That polarisation's ε₁ first rises through zero at 0.54 eV, but with an ε₂ of 34 that is too damped to count as a plasmon. The lowest zero that is sharp, or has little loss, is the plasmon at 12.18 eV.", "Up to 8 eV, the mean ε₂ of the transitions between bands has a local peak of 43 at 1.2 eV. For light polarised along a, the ε₂ of the transitions between bands is already over 1 at 0.3 eV, the lowest energy that is looked at, so no onset is given. A clear window, in which it stays under 1 just above the plasmon, is looked for only where the plasmon lies under 5 eV.", "At 633 nm, by axis, ε is −2.8 + 30i along a, −4.8 + 27i along b and 8.9 + 33i along c. Depending on the polarisation, it reflects 62% along a, 62% along b and 58% along c, a contrast of 4 points.", "The absorption of a small sphere of it in water has no strong, clear peak between 0.5 and 5 eV, but rises to 92 μm² per μm³ by 5 eV. The sphere's plasmon needs ε₁ near −3.5 and a small ε₂.", "From 1.20 eV to 2.56 eV, ε₁ is negative for one polarisation and positive for another, and that is the widest of several such stretches. But to count as hyperbolic it has to be larger in size than ε₂ in both, and no such range is 0.05 eV wide. Within that stretch it comes nearest at 1.52 eV, where ε is 1.8 + 42i along a, −9.7 + 33i along b and 16 + 25i along c."]}, "run_times": {"this_property": ["r²SCAN+rVV10 single point with independent-particle optics (11 atoms, 240 k-points, 120-point k-mesh for the optics, 155 bands, k·p interpolation between the k-points): 41 s on 16 vCPUs (AMD EPYC)."]}}